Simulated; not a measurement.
{"formula": "BaPd3", "space_group": "R-3m", "property": "plasma frequency and Fermi velocity", "method": {"name": "r²SCAN", "program": "The DFT code and BoltzTraP2 26.3.1", "known_error": "In our tests on 28 metals, its plasma frequencies missed the measured ones by 13% in the median and were mostly too high, most of all in the magnets Fe and FeSn, at 1.7 and 2.6 times the measured."}, "notes": ["BoltzTraP2 interpolated the bands from 1794 irreducible k-points. The sums over the Fermi surface are at 300 K, without spin–orbit coupling. The plasma frequency is Drude's, unscreened. All electrons are taken to have one mean free path λ, which isn't calculated. Correlations that make electrons heavier are left out.", "These are the figures of the magnetic order that is given, and can change much with that order."], "caution": "The crystal's structure or ground state is in some doubt; see the notes after the results.", "values": {"plasma_frequency_eV": 2.4, "rms_fermi_velocity_1e5_m_per_s": 2.38, "resistivity_times_mean_free_path_1e-16_ohm_m2": 26.1, "lowest_plasma_frequency_eV": 1.89, "highest_plasma_frequency_eV": 2.61, "resistivity_times_mean_free_path_along_best_axis_1e-16_ohm_m2": 22.3, "resistivity_times_mean_free_path_along_worst_axis_1e-16_ohm_m2": 39.5, "spin_polarisation_of_current_percent": -10}, "structure": {"cell": {"a": 5.586, "c": 27.155}, "sites": [["Ba", "3a", 0, 0, 0], ["Ba", "6c", 0, 0, 0.1393], ["Pd", "3b", 0, 0, 0.5], ["Pd", "6c", 0, 0, 0.3323], ["Pd", "18h", 0.1665, 0.8335, 0.2514]], "relaxed_in": "r²SCAN", "starting_structure": "a calculated one from the Open Quantum Materials Database"}, "ground_state": {"method": "r²SCAN", "program": "dft", "energy_above_hull_meV_per_atom": 0, "magnetic_order": "ferromagnetic", "kind_of_order_is_decided_in_this_method": false}, "notes_on_the_results": {"notes": ["The plasma frequency is 2.61 eV in the ab plane and 1.89 along c, with a root mean square of 2.40.", "The resistivity times λ is 22.3 × 10⁻¹⁶ Ω m² in the ab plane and 39.5 along c, with a harmonic mean of 26.1.", "The mean plasma frequency is 1.60 eV for the majority spin and 1.78 eV for the minority spin, which add in squares. In these sums the two spins have 0.36 and 0.43 states per eV and atom, with root-mean-square velocities of 2.35 and 2.40 × 10⁵ m/s. With one relaxation time, the current's spin polarisation is 10%, in favour of the minority spin.", "The remaining notes are on the crystal's structure and ground state.", "The magnetic order is undecided, since the lowest states are too close to rank with confidence. DFT often gives a metal weak moments that the real one lacks, so this one's may not be real."]}, "run_times": {"this_property": ["r²SCAN single point with band energies, 14 runs (12 atoms, 392 k-points, spin-polarised): from 23 s (bands at 42 k-points) to 66 s (bands at 320 k-points) on 16 vCPUs (AMD EPYC), summing to 10 min.", "BoltzTraP2, band interpolation and Boltzmann transport, 5 runs (12 atoms, 16 bands): from 3 s (42 irreducible k-points) to 21 s (1,794 irreducible k-points) on 4 vCPUs (AMD EPYC), summing to 40 s.", "Together these used 2.8 vCPU-hours."]}}